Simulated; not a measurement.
{"title": "HF breaking the Si–O back bond of (*O)₃SiH, with H₂O as the proton's relay, on α-cristobalite SiO₂(101) with 4.9 Si–H per nm²", "sort": "cleavage of a back bond", "process": "chemical etching, by neutral molecules or atoms in a vacuum, with no ions, light or solvent", "equation": "(*O)₃SiH + HF(g) + H₂O(g) → (*O)₂SiHF + *OH + H₂O(g)", "notation": "A star marks an atom that is bound to the rest of the solid, a dot a dangling bond, and (g) one molecule or atom in the gas.", "surface": "α-cristobalite SiO₂(101) with 4.9 Si–H per nm².", "molecules": ["HF, hydrogen fluoride", "H₂O, water"], "series": [{"series": "A molecule breaks one of a surface atom's bonds (the etchant: HF; the surface: α-cristobalite SiO₂(101) with 4.9 Si–H per nm²; the site: 1; the bond: to *O (a back bond); the atom's end groups: H; the atom's bonds to the solid: 3)", "what_changes": "the proton's relay", "here": "H₂O"}, {"series": "A molecule breaks one of a surface atom's bonds (the etchant: HF; the proton's relay: H₂O; the atom's end groups: H; the atom's bonds to the solid: 3; the kind of bond: one to the solid)", "what_changes": "the surface and its site, and where an atom has unlike bonds the one that breaks", "here": "α-cristobalite SiO₂(101) with 4.9 Si–H per nm²; site 1; (*O)₃SiH; bond to *O (a back bond)"}], "method": {"slab": "The slab was cut from the bulk crystal, with two sheets of tetrahedra. Its lowest layers are held at the bulk's places, and their cut bonds are capped with H. Its top was annealed with the learned potential PET-MAD-S 1.6, and r²SCAN+rVV10 then chose among several forms. For this record DFT relaxed all but the 40 held atoms of the slab's 104 (Si₃₂H₁₆O₅₆), in a periodic cell of 12.86 by 12.86 Å at 99° (1.63 nm²) that is 22.5 Å high. The cell's sides and the held atoms' places were set beforehand, with our DFT code, another plane-wave PAW code.", "dft": "Plane-wave PAW DFT in VASP 6.6.1, with a cutoff of 500 eV, the Γ point alone, Gaussian smearing of 0.01 eV and a dipole correction. Each gas is one molecule in a box, at the same cutoff. The PAW datasets are VASP's F_GW_new, H_GW, O_GW_new and Si, whose projectors are applied in real space on slabs. Structures were converged on r²SCAN+rVV10's own forces, to 0.03 eV/Å unless a doubt says otherwise, by our optimiser, in which a learned potential only chooses the next point. Each energy is then a single point from a fresh start, with its total moment held at a whole number. Where a closed shell on a slab had orbitals that polarise easily, or a narrow gap, a start with opposed moments was tried too, and a triplet if that won, if the gap was narrow or, in r²SCAN+rVV10, if one atom had filled and empty levels close together. A molecule with a small gap was tried at other total moments. Other methods began from r²SCAN+rVV10's moments, and on a slab kept an open shell's total. The lowest state is given, and that search can miss a lower one. The values in HSE06-D3(BJ), rev-vdW-DF2 and RPBE are such single points on r²SCAN+rVV10's structures, and not those methods' own minima or saddles. RPBE has no dispersion term, so can put a state that dispersion binds, as it does a large adsorbed molecule, far too high. Short launches in RPBE start each run, seed its spins, and print the charges of r²SCAN+rVV10's orbitals, which they then hold still. Their energies and forces, of which VASP can warn, aren't used. HSE06's exact exchange is on VASP's coarser grid (PRECFOCK = Fast), which by an estimate puts about 1% of such cases off by 0.02 to 0.05 eV, or over 10% of a small value.", "search": "Paths were searched with the potential PET-MAD (PET-MAD-S 1.6, learned from r²SCAN without spin), with D3(BJ) added. From 3 choices of reacting atoms it relaxed 179 poses with the bonds half made, tried to climb from 26 of them to saddles, and drove the bonds from 16 other starts, and found 41 paths, repeats included. 8 of the lowest paths were then tried in DFT. The record gives one that runs downhill from the gas if there is one, and otherwise the lowest, preferring those without side reactions. Each saddle has a negative curvature in DFT, and was followed down on both sides. A lower path, or another reaction altogether, may exist. Any barrier between the gas and the path's start wasn't searched for in DFT. Beside those counts, a second search from 40 new starts, with another learned potential, offered DFT two further paths. The lowest product was also sought by a second search, from new starts. Adsorbed forms were then sought again, by 234 relaxations on PET-MAD, this time also keeping those in which a proton passes to a base. DFT relaxed none of the new forms.", "clusters": "A value “on a cluster” is the slab's in HSE06-D3(BJ), plus the named method's less HSE06-D3(BJ)'s on H9FO4Si2, which is cut from each structure around the reacting atoms, with H on its 5 cut bonds. A gas is its own cluster. Those runs are PySCF's, all-electron and scalar-relativistic (X2C), with density fitting and no counterpoise correction. The functionals are in x2c-TZVPPall with added diffuse functions, and the VV10 and rVV10 terms are evaluated on densities that were converged without them. CCSD(T) is on restricted Hartree–Fock orbitals in x2c-TZVPPall, with a frozen core, and without the empty natural orbitals that MP2 and HSE06 hardly fill. MP2 adds those orbitals and the step to x2c-QZVPPall with diffuse functions, without extrapolating. Whatever the cluster leaves out, such as most of a molecule's binding by dispersion, stays the hybrid's. As a test of the cut, the change from r²SCAN+rVV10 to HSE06-D3(BJ) in the barrier differs by 0.02 eV between cluster and slab, or 2% of that value. In six steps of deposition, ωB97M-V's values on a cluster lay a mean 0.07 eV (6%) from its values on the whole slab in our DFT code, mostly binding more, and 0.19 eV (25%) for one adsorption.", "zero_point_terms": "They are harmonic, from the vibrations of 11 atoms at and around the reacting bonds, with all the others held. DFT's are from central differences of 0.03 Å, which soften the turning of an X–H, so that a free H₂'s or HF's reads up to about 200i cm⁻¹. "}, "known_errors": ["Where 17 saddles from the same search were set against experiments, mostly for small molecules on silicon and metals, r²SCAN+rVV10's energy from the gas was off by 0.38 eV on average (70% of their mean size), and too low in 16. Against seven measured activation energies of eliminations from silanes, halodisilanes and germanes in the gas, r²SCAN+rVV10 with zero-point terms was off by 0.18 eV on average (8%), and missed our mark on the changes between like reactions (0.28 eV off, or about 100% of their mean size). On those molecules ωB97M-V (7%) and CCSD(T) (5%) met our marks. The highest step of one atom's removal didn't predict the measured activation energies of eight whole etches of Si and SiO₂, and missed our mark. Three of those, all by halogens or their atoms, had a stage for which no path to a stable product was found, and the other five were off by 0.8 eV on average (about 80%). These checks, and any counts of repeated searches, are from calculations in our DFT code, another code. The quickest 26 of 28 steps that were searched afresh in both codes had the same sort of outcome, though in one a search found only a part of the path. Their r²SCAN+rVV10 barriers and other energies differed by a mean 0.018 eV (under 2%), and by at most 0.05 eV but for two reaction energies (0.13 and 0.28 eV), whose searches probably found different products. The other 2 weren't compared.", "In a random 44 steps with a whole barrier, a harder search from another seed moved that by a mean 0.04 eV (3%), and lowered no highest saddle by over 0.05 eV, but in two it found only a barrier 0.3 or 0.5 eV (5 or 48%) higher. Of eight with a partial or stray path, it lowered one by 1.05 eV (75% of those barriers' mean). Of 11 with no barrier, it gave a saddle in one. ", "Energies are electronic ones, extrapolated to no smearing, with no zero-point, thermal or entropy terms and no spin–orbit coupling. They hold for this slab and coverage, and the slab's size wasn't varied for this case.", "A lower adsorbed form may still lie nearby. "], "reacting_bonds": {"mechanism_searched": "The reacting Si atom gains F, and the O atom from which it parts gains H. The proton goes by way of H₂O, which takes it and gives up one of its own.", "site_and_mechanism": "by a relay", "bonds_to_form": ["Si81–F105", "O107–H106", "O85–H108"], "bonds_to_break": ["F105–H106", "O107–H108", "Si81–O85"]}, "outcome": "One saddle was found on the path. The step's largest rise is from the path's start to the products apart.", "values": [{"quantity": "barrier", "definition": "The energy of the saddle less that of the path's start.", "eV": {"r²SCAN+rVV10": 0.78, "CCSD(T) on a cluster": 1.06, "HSE06-D3(BJ)": 0.95, "rev-vdW-DF2": 0.78, "RPBE": 1.15, "ωB97M-V on a cluster": 0.96}, "agreement": "The slab's 3 methods with dispersion span 0.17 eV, or 22% of r²SCAN+rVV10's value.", "zero_point_term_to_add_eV": {"r²SCAN+rVV10": -0.04}}, {"quantity": "saddle's energy from the gas", "definition": "The energy of the saddle less that of the reactants apart. It's negative where the saddle lies below the gas's level.", "eV": {"r²SCAN+rVV10": -0.06, "CCSD(T) on a cluster": 0.37, "HSE06-D3(BJ)": 0.19, "rev-vdW-DF2": 0.02, "RPBE": 0.9, "ωB97M-V on a cluster": 0.21}, "agreement": "The slab's 3 methods with dispersion disagree on the sign, and span 0.25 eV. RPBE, without dispersion, has the opposite sign to r²SCAN+rVV10. CCSD(T) on a cluster has the opposite sign to r²SCAN+rVV10. ωB97M-V on a cluster has the opposite sign to r²SCAN+rVV10.", "zero_point_term_to_add_eV": {"r²SCAN+rVV10": 0.13}}, {"quantity": "reverse barrier", "definition": "The energy of the saddle less that of the path's end.", "eV": {"r²SCAN+rVV10": 0.47, "CCSD(T) on a cluster": 0.68, "HSE06-D3(BJ)": 0.54, "rev-vdW-DF2": 0.37, "RPBE": 0.53, "ωB97M-V on a cluster": 0.6}, "agreement": "The slab's 3 methods with dispersion span 0.17 eV, or 36% of r²SCAN+rVV10's value.", "zero_point_term_to_add_eV": {"r²SCAN+rVV10": -0.06}}, {"quantity": "largest rise", "definition": "Each method's own largest rise from one state to a later one, between the reactants and the products, among the states that it calculated. In r²SCAN+rVV10 it's from the path's start to the products apart. In r²SCAN+rVV10 its surface after the step lies 0.44 eV above the lowest product found, so a better way to the gas may need up to that much less.", "eV": {"r²SCAN+rVV10": 0.86, "CCSD(T) on a cluster": 1.06, "HSE06-D3(BJ)": 0.95, "rev-vdW-DF2": 0.91, "RPBE": 1.15, "ωB97M-V on a cluster": 0.96}, "agreement": "The slab's 3 methods with dispersion span 0.09 eV, or 10% of r²SCAN+rVV10's value.", "zero_point_term_to_add_eV": {"r²SCAN+rVV10": -0.07}}, {"quantity": "adsorption energy", "definition": "The energy of the path's start less that of the reactants apart. It's negative where the gas binds, before it reacts. Only places near the reacting sites were searched.", "eV": {"r²SCAN+rVV10": -0.84, "CCSD(T) on a cluster": -0.69, "HSE06-D3(BJ)": -0.76, "rev-vdW-DF2": -0.76, "RPBE": -0.25, "ωB97M-V on a cluster": -0.74}, "agreement": "The slab's 3 methods with dispersion agree on the sign, and span 0.08 eV, or 10% of r²SCAN+rVV10's value. RPBE, without dispersion, has the same sign as r²SCAN+rVV10.", "zero_point_term_to_add_eV": {"r²SCAN+rVV10": 0.17}}, {"quantity": "reaction energy", "definition": "The energy of the products apart less that of the reactants apart. It's negative where the step releases energy. The surface after was relaxed from this path's end, and may not be in its lowest form.", "eV": {"r²SCAN+rVV10": 0.02, "CCSD(T) on a cluster": 0.14, "HSE06-D3(BJ)": 0.14, "rev-vdW-DF2": 0.15, "RPBE": 0.51, "ωB97M-V on a cluster": 0.09}, "agreement": "The slab's 3 methods with dispersion agree on the sign, and span 0.13 eV.", "zero_point_term_to_add_eV": {"r²SCAN+rVV10": 0.1}}, {"quantity": "reaction energy to the lowest product found", "definition": "The same equation's energy, to the lowest product of a separate search over sites and conformers, which a learned potential proposed and DFT relaxed. No path to that product was calculated. This case's series take this value. Its route or site: by a relay. In it O57 is bonded to H108 and Si53; Si81 is bonded to H101, F105, O78 and O85; F105 is bonded to Si81; H108 is bonded to O57.", "eV": {"r²SCAN+rVV10": -0.42, "HSE06-D3(BJ)": -0.28, "rev-vdW-DF2": -0.34, "RPBE": -0.07}, "agreement": "The slab's 3 methods with dispersion agree on the sign, and span 0.14 eV, or 33% of r²SCAN+rVV10's value. RPBE, without dispersion, has the same sign as r²SCAN+rVV10."}, {"quantity": "reaction energy before anything leaves", "definition": "The energy of the path's end less that of the reactants apart.", "eV": {"r²SCAN+rVV10": -0.53, "CCSD(T) on a cluster": -0.3, "HSE06-D3(BJ)": -0.35, "rev-vdW-DF2": -0.34, "RPBE": 0.37, "ωB97M-V on a cluster": -0.38}, "agreement": "The slab's 3 methods with dispersion agree on the sign, and span 0.19 eV, or 36% of r²SCAN+rVV10's value. RPBE, without dispersion, has the opposite sign to r²SCAN+rVV10.", "zero_point_term_to_add_eV": {"r²SCAN+rVV10": 0.19}}, {"quantity": "desorption energy of what leaves", "definition": "The energy of the products apart less that of the path's end. It includes the surface's relaxation afterwards, and no barrier to it was searched for. In r²SCAN+rVV10 its surface after the step lies 0.44 eV above the lowest product found, so a better way to the gas may need up to that much less.", "eV": {"r²SCAN+rVV10": 0.55, "CCSD(T) on a cluster": 0.45, "HSE06-D3(BJ)": 0.49, "rev-vdW-DF2": 0.49, "RPBE": 0.14, "ωB97M-V on a cluster": 0.48}, "agreement": "The slab's 3 methods with dispersion agree on the sign, and span 0.06 eV, or 11% of r²SCAN+rVV10's value. RPBE, without dispersion, has the same sign as r²SCAN+rVV10.", "zero_point_term_to_add_eV": {"r²SCAN+rVV10": -0.09}}], "rate_constants": {"about": "log₁₀ of rates in s⁻¹ over one saddle at one site, by harmonic transition-state theory. Each takes its method's energies, and r²SCAN+rVV10's quantum vibrations of the atoms that the zero-point terms cover, with those under 50 cm⁻¹ raised to that. The spread is that of the methods with dispersion. It isn't the whole error, since tunnelling, other paths, anharmonic motion and the other atoms' entropy are left out. None is given where a barrier is too low for the theory, or from a molecule that the method binds by under 3kT. They haven't been checked against measurements, and aren't rates of growth or etching.", "tables": [{"of": "From the path's start over the saddle. The molecule can desorb instead, so this doesn't rank gases by how readily they react.", "rates": [{"celsius": 25, "log10_per_second": {"r²SCAN+rVV10": -1.6, "CCSD(T) on a cluster": -6.2, "HSE06-D3(BJ)": -4.4, "rev-vdW-DF2": -1.5, "RPBE": -7.7, "ωB97M-V on a cluster": -4.5}, "spread_in_decades": 4.7}, {"celsius": 250, "log10_per_second": {"r²SCAN+rVV10": 3.5, "CCSD(T) on a cluster": 0.9, "HSE06-D3(BJ)": 1.9, "rev-vdW-DF2": 3.5, "RPBE": null, "ωB97M-V on a cluster": 1.9}, "spread_in_decades": 2.6}, {"celsius": 600, "log10_per_second": {"r²SCAN+rVV10": 6.2, "CCSD(T) on a cluster": 4.6, "HSE06-D3(BJ)": 5.2, "rev-vdW-DF2": 6.2, "RPBE": null, "ωB97M-V on a cluster": 5.2}, "spread_in_decades": 1.6}]}, {"of": "Backwards from the path's end over the saddle. The molecule can desorb instead, so this doesn't rank gases by how readily they react.", "rates": [{"celsius": 25, "log10_per_second": {"r²SCAN+rVV10": 4.7, "CCSD(T) on a cluster": 1.2, "HSE06-D3(BJ)": 3.4, "rev-vdW-DF2": 6.4, "RPBE": null, "ωB97M-V on a cluster": 2.5}, "spread_in_decades": 5.2}, {"celsius": 250, "log10_per_second": {"r²SCAN+rVV10": 7.4, "CCSD(T) on a cluster": 5.4, "HSE06-D3(BJ)": 6.7, "rev-vdW-DF2": 8.4, "RPBE": null, "ωB97M-V on a cluster": 6.1}, "spread_in_decades": 3.0}, {"celsius": 600, "log10_per_second": {"r²SCAN+rVV10": 8.8, "CCSD(T) on a cluster": 7.6, "HSE06-D3(BJ)": 8.3, "rev-vdW-DF2": 9.3, "RPBE": null, "ωB97M-V on a cluster": 8.0}, "spread_in_decades": 1.7}]}]}, "states": {"about": "All of these are r²SCAN+rVV10's, unless a key names another method. An atom's number is its place in the cell, and a bonded neighbour is any atom within about 1.3 times the sum of the covalent radii, which at a saddle can be a mere contact. Energies count from the surface before the step, with any arriving gas far away. An imaginary wavenumber is from DFT's curvature along a direction that the optimiser's model gave, so its size is roughly a lower limit. Stiff vibrations are the harmonic ones above 1300 cm⁻¹, of the atoms around the reacting bonds alone. A slab's gap and edges are those of the whole thin slab at its k-points, surface states and underside included, so they aren't the material's own. Where a molecule has no bound empty level, its LUMO is a state of its box. The dipole is the whole cell's, and is positive where its positive end is on top. Bader's charges are from VASP's smooth valence density, in basins that critic2 found, and in tests lay up to 0.23 e from those of our DFT code (about 6% of Si's, and 10% of H's). ", "in_order": [{"state": "the surface before the step", "is": "a minimum", "lengths_Å": {"Si81–O85": 1.62}, "stiff_vibrations_per_cm": [2307], "bonded_neighbours_Å": {"Si81": "H101 1.47, O85 1.62, O78 1.62, O57 1.63", "O85": "Si61 1.61, Si81 1.62"}, "bader_charges_e": {"Si81": 3.11, "O85": -1.62}, "gap_eV": {"r²SCAN+rVV10": 7.39, "HSE06-D3(BJ)": 8.43}, "band_edges_from_the_vacuum_eV": {"r²SCAN+rVV10": {"highest_filled": -8.13, "lowest_empty": -0.74}, "HSE06-D3(BJ)": {"highest_filled": -8.94, "lowest_empty": -0.51}}, "dipole_e_Å": 0.07, "angles_deg": {"Si81–O85–Si61": 140}}, {"state": "the first arriving gas", "is": "a molecule of HF", "lengths_Å": {"F105–H106": 0.92}, "stiff_vibrations_per_cm": [4055], "bonded_neighbours_Å": {"F105": "H106 0.92", "H106": "F105 0.92"}, "bader_charges_e": {"F105": -0.77, "H106": 0.77}, "homo_lumo_gap_eV": {"r²SCAN+rVV10": 9.72, "HSE06-D3(BJ)": 10.73}}, {"state": "the second arriving gas", "is": "a molecule of H₂O", "lengths_Å": {"O107–H108": 0.96}, "stiff_vibrations_per_cm": [1629, 3778, 3882], "bonded_neighbours_Å": {"O107": "H108 0.96, H109 0.96", "H108": "O107 0.96"}, "bader_charges_e": {"O107": -1.25, "H108": 0.62}, "homo_lumo_gap_eV": {"r²SCAN+rVV10": 7.19, "HSE06-D3(BJ)": 7.95}}, {"state": "the path's start", "is": "a minimum", "energy_eV": -0.84, "lengths_Å": {"Si81–F105": 3.5, "O107–H106": 1.62, "O85–H108": 2.18, "F105–H106": 0.95, "O107–H108": 0.97, "Si81–O85": 1.63}, "stiff_vibrations_per_cm": [1624, 2334, 3319, 3669, 3745], "bonded_neighbours_Å": {"Si81": "H101 1.46, O78 1.62, O57 1.62, O85 1.63", "O85": "Si61 1.62, Si81 1.63", "F105": "H106 0.95", "H106": "F105 0.95", "O107": "H108 0.97, H109 0.97", "H108": "O107 0.97"}, "bader_charges_e": {"Si81": 3.1, "O85": -1.63, "F105": -0.84, "H106": 0.78, "O107": -1.29, "H108": 0.66, "sum over the atoms from the gas": -0.03}, "gap_eV": {"r²SCAN+rVV10": 7.36, "HSE06-D3(BJ)": 8.52}, "dipole_e_Å": -0.37}, {"state": "the saddle", "is": "a saddle", "energy_eV": -0.06, "lengths_Å": {"Si81–F105": 1.75, "O107–H106": 1.01, "O85–H108": 1.27, "F105–H106": 1.54, "O107–H108": 1.17, "Si81–O85": 1.79}, "angles_deg": {"H106–F105–Si81": 114, "O85–Si81–F105": 85, "F105–H106–O107": 140, "H108–O107–H106": 91, "O107–H108–O85": 166, "Si81–O85–H108": 104}, "imaginary_wavenumber_per_cm": 373, "stiff_vibrations_per_cm": [1438, 1601, 1794, 2167, 3093, 3588], "bonded_neighbours_Å": {"Si81": "H101 1.49, O78 1.65, O57 1.70, O85 1.79, F105 1.75", "O85": "Si61 1.65, Si81 1.79", "F105": "Si81 1.75", "H106": "O107 1.01", "O107": "H109 0.98, H106 1.01, H108 1.17", "H108": "O107 1.17"}, "bader_charges_e": {"Si81": 3.13, "O85": -1.55, "F105": -0.85, "H106": 0.71, "O107": -1.28, "H108": 0.65}, "gap_eV": {"r²SCAN+rVV10": 6.37, "HSE06-D3(BJ)": 7.31}, "dipole_e_Å": 0.03}, {"state": "the path's end", "is": "a minimum", "energy_eV": -0.53, "lengths_Å": {"Si81–F105": 1.59, "O107–H106": 0.96, "O85–H108": 0.99, "F105–H106": 2.54, "O107–H108": 1.71, "Si81–O85": 2.73}, "stiff_vibrations_per_cm": [1632, 2354, 3294, 3687, 3814], "bonded_neighbours_Å": {"Si81": "H101 1.46, F105 1.59, O57 1.61, O78 1.63", "O85": "H108 0.99, Si61 1.60", "F105": "Si81 1.59", "H106": "O107 0.96", "O107": "H106 0.96, H109 0.97", "H108": "O85 0.99"}, "bader_charges_e": {"Si81": 3.11, "O85": -1.49, "F105": -0.85, "H106": 0.65, "O107": -1.27, "H108": 0.68}, "gap_eV": {"r²SCAN+rVV10": 7.08, "HSE06-D3(BJ)": 7.92}, "dipole_e_Å": 0.13}, {"state": "the surface after the step", "is": "a minimum", "lengths_Å": {"Si81–F105": 1.59, "O85–H108": 0.96, "Si81–O85": 2.74}, "stiff_vibrations_per_cm": [2353, 3854], "bonded_neighbours_Å": {"Si81": "H101 1.46, F105 1.59, O57 1.61, O78 1.62", "O85": "H108 0.96, Si61 1.61", "F105": "Si81 1.59", "H108": "O85 0.96"}, "bader_charges_e": {"Si81": 3.11, "O85": -1.48, "F105": -0.85, "H108": 0.69}, "gap_eV": {"r²SCAN+rVV10": 7.25, "HSE06-D3(BJ)": 8.08}, "band_edges_from_the_vacuum_eV": {"r²SCAN+rVV10": {"highest_filled": -7.97, "lowest_empty": -0.71}, "HSE06-D3(BJ)": {"highest_filled": -8.73, "lowest_empty": -0.65}}, "dipole_e_Å": 0.1}, {"state": "the leaving gas", "is": "a molecule of H₂O", "lengths_Å": {"O107–H106": 0.96}, "stiff_vibrations_per_cm": [1630, 3780, 3884], "bonded_neighbours_Å": {"H106": "O107 0.96", "O107": "H109 0.96, H106 0.96"}, "bader_charges_e": {"H106": 0.62, "O107": -1.24}, "homo_lumo_gap_eV": {"r²SCAN+rVV10": 7.2, "HSE06-D3(BJ)": 7.96}}]}, "structures": {"about": "Positions in Å of the reacting groups and the atoms that hold them, with the vacuum along +z. The minima and saddles are r²SCAN+rVV10's. The slab is periodic in its plane, so two bonded atoms may be printed a cell apart.", "the path's start": "O57 5.37 11.09 11.70; Si61 7.46 14.00 11.83; O78 3.87 13.12 12.37; Si81 5.16 12.25 12.81; O85 6.44 13.26 12.86; H101 4.99 11.69 14.15; F105 3.01 13.18 15.41; H106 3.68 13.84 15.24; O107 4.73 14.98 14.77; H108 5.49 14.60 14.31; H109 4.24 15.45 14.08", "the saddle": "O57 5.59 11.43 11.59; Si61 7.38 14.00 11.84; O78 3.73 12.93 12.48; Si81 5.06 12.13 13.05; O85 6.29 13.42 12.94; H101 4.97 10.81 13.72; F105 4.78 12.73 14.67; H106 4.77 14.27 14.77; O107 5.18 15.07 14.33; H108 5.79 14.39 13.60; H109 4.47 15.51 13.81", "the path's end": "O57 5.40 11.06 11.80; Si61 7.53 14.05 11.79; O78 3.73 12.95 12.48; Si81 4.52 11.64 13.02; O85 6.60 13.40 12.92; H101 3.57 10.60 13.41; F105 5.21 11.95 14.41; H106 4.81 14.34 15.16; O107 5.13 14.99 14.52; H108 6.11 14.01 13.52; H109 4.36 15.25 14.01"}, "run_times": ["search for the lowest product with the learned potential PET-MAD and D3(BJ), 2 runs (106 to 109 atoms): 243 to 271 s each on 16 vCPUs (Intel Xeon).", "search for the step's paths with the learned potential PET-MAD and D3(BJ) (109 atoms): 3,258 s on 16 vCPUs (Intel Xeon).", "starts for a second search with the learned potential PET-MAD and D3(BJ) (109 atoms): 470 s on 8 vCPUs (AMD EPYC).", "searches for saddles and their ends with a learned potential, and not DFT (109 atoms): 83 s on one shared H100.", "single points on a second search's paths with the learned potential PET-MAD and D3(BJ) (109 atoms): 144 s on 4 vCPUs (AMD EPYC).", "first guesses at the step's saddles with the learned potential PET-MAD and D3(BJ) (106 atoms): 231 s on 16 vCPUs (Intel Xeon).", "relaxations with a learned potential, and not DFT (106 atoms): 46 s on one shared H100.", "checks of the proposed structures with the learned potential PET-MAD and D3(BJ) (106 atoms): 21 s on 8 vCPUs (AMD EPYC).", "search for adsorbed complexes with the learned potential PET-MAD and D3(BJ), 2 runs (109 atoms): 516 to 644 s each on 16 vCPUs (AMD EPYC, Intel Xeon).", "single points of a molecule or a capped cluster in HSE06-D3(BJ), ωB97M-V, r²SCAN+rVV10, in a triple-zeta basis, in PySCF, 8 runs (2 to 16 atoms): 8 to 109 s each on 8 vCPUs (AMD EPYC, Intel Xeon).", "CCSD(T) of a molecule or a capped cluster in a triple-zeta basis, with MP2 in a quadruple-zeta one, in PySCF, 5 runs (2 to 13 atoms): 6 to 151 s each on 8 vCPUs (AMD EPYC).", "CCSD(T) of a molecule or a capped cluster in a triple-zeta basis, with MP2 in a quadruple-zeta one, in PySCF, 3 runs (16 atoms): 163 to 265 s each on 16 vCPUs (AMD EPYC)."]}